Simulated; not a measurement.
{"material": "amorphous Si₆₀Al₄₀ oxynitride with 31% N", "nominal_atomic_percent": {"Al": 15.63, "N": 18.88, "O": 42.03, "Si": 23.45}, "how_its_cells_were_made": "The learned potential PET-MAD-S 1.6 cooled 6 melts of about 99 atoms (starting temperature 3900 to 4300 K) at 86 to 95 K/ps, with its pressure corrected to DFT's, to 45% of their starting temperature, and then to 300 K in a few ps. VASP, in r²SCAN+rVV10 without spin, then relaxed each glass's atoms and volume at 0 K. Springs kept the hot anions from pairing. So fast a quench leaves more disorder than a real glass has, and the composition may really crystallise or unmix.", "cell": "Number 4 of 6. One cell's values scatter about the glass's.", "atoms_in_the_cell": {"Al": 16, "N": 18, "O": 41, "Si": 22}, "structure": {"method": "A learned potential's quench, last relaxed in r²SCAN+rVV10 by our DFT code.", "cubic_cell_side_angstrom": 10.3, "positions_angstrom": {"Al": [[4.35, 2.12, 9.03], [6.78, 2.93, 6.59], [7.17, 9.78, 4.55], [3.54, 4.32, 3.49], [2.14, 9.44, 0.69], [3.54, 6.75, 8.06], [9.9, 8.61, 3.99], [2.37, 10.06, 3.92], [7.17, 2.33, 3.55], [9.12, 0.8, 7.55], [8.67, 5.5, 7.7], [1.71, 1.14, 6.64], [1.87, 2.58, 0.86], [4.45, 8.1, 5.4], [0.45, 6.42, 5.94], [0.23, 7.72, 1.04]], "N": [[0.41, 9.04, 9.97], [1.48, 0.84, 0.86], [8.49, 8.7, 5.16], [1.56, 9.84, 7.58], [9.72, 4.42, 8.81], [0.57, 10.13, 4.0], [3.51, 4.9, 7.81], [7.02, 9.47, 2.74], [7.1, 5.91, 4.56], [6.92, 4.68, 7.25], [4.08, 0.79, 7.65], [8.09, 9.55, 7.81], [0.33, 3.59, 1.13], [10.04, 7.54, 7.3], [3.45, 9.44, 9.68], [9.75, 1.42, 9.15], [1.79, 8.12, 1.95], [6.22, 6.82, 1.63]], "O": [[5.61, 1.92, 2.96], [0.01, 2.47, 3.67], [0.66, 7.22, 4.33], [2.67, 5.8, 3.25], [4.83, 9.07, 1.38], [3.57, 3.81, 5.14], [9.41, 4.85, 3.35], [3.85, 8.37, 7.15], [2.96, 8.35, 4.38], [9.35, 8.3, 2.31], [6.19, 0.08, 9.61], [1.92, 2.83, 6.87], [6.84, 5.51, 9.64], [6.11, 7.91, 9.22], [9.32, 5.31, 5.94], [10.0, 6.22, 0.47], [7.67, 3.4, 4.92], [1.8, 5.45, 6.01], [3.46, 0.4, 2.75], [7.56, 6.99, 7.09], [3.07, 0.69, 5.34], [5.18, 4.73, 3.06], [7.53, 3.14, 9.73], [7.99, 8.74, 0.23], [4.54, 1.32, 0.56], [8.12, 2.94, 2.27], [9.13, 0.44, 1.31], [5.03, 6.6, 6.14], [2.0, 5.1, 10.18], [1.97, 7.33, 8.55], [5.29, 7.58, 3.72], [4.28, 6.32, 9.75], [5.44, 9.68, 5.37], [5.71, 2.75, 8.08], [3.2, 2.98, 2.2], [8.28, 2.36, 7.4], [8.21, 0.97, 4.32], [4.9, 3.9, 9.95], [2.81, 2.88, 9.61], [10.19, 1.16, 6.12], [5.81, 1.8, 5.63]], "Si": [[7.17, 9.15, 9.19], [5.84, 6.62, 10.22], [6.01, 6.05, 3.2], [3.37, 4.54, 9.46], [4.81, 10.03, 0.1], [8.43, 4.84, 4.62], [8.31, 9.42, 1.67], [2.7, 4.19, 6.47], [0.03, 0.47, 0.13], [4.25, 1.67, 2.2], [6.5, 6.0, 6.23], [3.21, 9.66, 8.04], [9.63, 3.44, 2.49], [4.62, 0.78, 6.02], [2.1, 7.27, 3.36], [8.91, 2.89, 8.94], [8.57, 8.29, 6.77], [9.91, 1.11, 4.46], [5.86, 8.34, 2.33], [6.34, 4.04, 9.02], [0.84, 8.45, 8.35], [0.35, 4.86, 10.25]]}}, "density": {"method": "The volume that VASP's r²SCAN+rVV10 gave after the learned potential's quench.", "known_error": "It was 4% from the measured density (root mean square) in 45 oxide glasses and dense films.", "g_per_cm3": 2.98}, "thermal_conductivity": {"method": "Calculated by the harmonic theory of Allen and Feldman, in r²SCAN+rVV10 without spin, by our plane-wave PAW DFT code. That relaxed the cell's atoms again at its volume, to 0.003 eV/Å, and found its force constants by perturbation theory, at 500 eV and Γ. They were interpolated to 4×4×4 wavevectors, with the long-ranged forces of the Born charges. A mode's diffusivity sums its couplings to the others by the heat flux, and we gave that sum's delta function a Gaussian's standard deviation of 1.7 meV, which is four spacings of the lower half of the modes. The modes have Bose–Einstein statistics, and the structure is frozen at every temperature. Anharmonicity, the long free paths of sound waves, any electrons' heat and a film's interfaces are left out.", "known_error": "It usually reads low, and it failed its check on films. For about 55 bulk oxide glasses at room temperature, it gave a median 0.8 of the measured value, and 0.65 to 1.1 for eight in ten. About a quarter of those were measured as diffusivities, which we multiplied by our own heat capacities. For 19 oxide and nitride films the median was 0.8 too, but that range was 0.5 to 1.6, and it predicted the changes between one laboratory's films no better than assuming none. In–Zn and In–Ga–Zn oxides read 0.45 to 0.75, and no oxide of Hf or Zr could be checked. Other temperatures are nearly unchecked, and the cold values can be much lower still, as Si₃N₄'s was at 100 K.", "cautions": ["Some of these results are doubtful; see the notes after them."], "at_300_k_w_per_m_k": 1.26, "along_x_y_and_z_at_300_k_w_per_m_k": [1.28, 1.28, 1.23], "by_temperature_w_per_m_k": {"100 K": 0.497, "150 K": 0.777, "200 K": 0.988, "250 K": 1.14, "300 K": 1.26, "400 K": 1.42, "500 K": 1.51, "600 K": 1.57}, "notes_on_the_results": {"cautions": ["In this cell, halving or doubling the Gaussian changes the value at 100 K by 10%."]}}, "dielectric_response": {"method": "Perturbation theory in r²SCAN+rVV10 by our DFT code, on a shifted 2×2×2 mesh, with the ions' part from the harmonic modes at Γ. One soft mode can dominate that part in a cell.", "known_error": "These weren't themselves checked against measurements. In 356 oxide cells both constants were a median 2% above those of a method in VASP, whose static constant erred by about 25% against measured oxides. That one was 1.6 to 1.8 times too high for five of nine films with much La or Zr, and only 0.4 to 0.6 of the four highest measured constants, those of Nb₂O₅, SrTa₂O₆, LaLuO₃ and a bismuth borate.", "electronic_dielectric_constant": 3.07, "static_dielectric_constant": 7.69, "mean_born_charges_e": {"Al": 2.85, "N": -2.2, "O": -1.87, "Si": 3.21}}, "run_times": ["r²SCAN+rVV10 relaxation, perturbation theory with a field and Allen–Feldman sums in our DFT code (97 atoms): 352 s on 16 vCPUs (AMD EPYC)."]}